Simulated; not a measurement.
{"formula": "Sc5Hf", "space_group": "Amm2", "property": "magnetic ground state among collinear orders", "method": {"name": "r²SCAN", "program": "dft", "known_error": "On metals with no moment on V to Ni or in an f shell in our tests, it told rightly whether a magnet has a net moment or is an antiferromagnet in 4 of 7, gave moments to 7 of 18 that have no magnetic order, and made weak magnets' moments several times too large. Its competing phases and elements may have used any of our builds. Put on one zero, their energies agreed within 0.13 meV per atom in nine of ten, but about one magnetic run in fifty ended in another state."}, "notes": ["The moments are spins alone, and a site's is that within a sphere whose radius is about 0.4 of its atom's shortest bond.", "A label such as Sc1 counts that element's sites, in the structure's order.", "The values with spin–orbit coupling rest on a further run, with no atom moved and the spins started along c. All the others leave it out."], "caution": "Some of these results are doubtful; see the notes after them.", "values": {"magnetic_order": "ferromagnetic", "kind_of_order_is_decided_in_this_method": false, "net_moment_μB_per_formula_unit": 2.62, "magnetisation_T": 0.21, "site_moments_μB": {"Sc1": 0.19, "Sc2": 0.5, "Sc3": 0.28, "Sc4": 0.3, "Sc5": 0.33, "Hf": 0.06}, "spin_polarisation_at_fermi_level_percent": -16, "with_spin_orbit": {"sizes_of_spin_moments_μB": {"Sc": {"from": 0.19, "to": 0.49}}, "net_spin_moment_μB_per_formula_unit": 2.64}, "without_it_on_the_same_k_points": {"sizes_of_spin_moments_μB": {"Sc": {"from": 0.2, "to": 0.5}}, "net_spin_moment_μB_per_formula_unit": 2.69}, "list_of_orders": [{"order": "parallel spins", "energy_meV_per_magnetic_atom": 0}, {"order": "spins opposed in all of the Sc3–Sc5 pairs at 5.57 Å (0.3 μB on only 4/5 of the Sc)", "energy_meV_per_magnetic_atom": 1.1}, {"order": "no moments", "energy_meV_per_magnetic_atom": 24}]}, "structure": {"cell": {"a": 5.246, "b": 3.265, "c": 17.018}, "sites": [["Sc", "2a", 0, 0, 0], ["Sc", "2a", 0, 0, 0.3314], ["Sc", "2a", 0, 0, 0.6632], ["Sc", "2b", 0.5, 0, 0.2182], ["Sc", "2b", 0.5, 0, 0.891], ["Hf", "2b", 0.5, 0, 0.553]], "relaxed_in": "r²SCAN", "starting_structure": "a calculated one from the Alexandria database"}, "ground_state": {"method": "r²SCAN", "program": "dft", "energy_above_hull_meV_per_atom": 32}, "notes_on_the_results": {"notes": ["By their coarse meshes of k-points, the list's energies can be several meV off.", "The polarisation is averaged over about 0.1 eV, and is negative since it favours the minority spin.", "The magnetic order is undecided, since the lowest states are too close to rank with confidence. One of them has opposed spins and no net moment, and the values are for another. DFT often gives a metal weak moments that the real one lacks, so this one's may not be real.", "This is the lowest state found from 11 collinear starts. The list's distances and energies, per magnetic atom, are from rougher runs with fewer k-points, on the structure relaxed from parallel spins. With the full k-points, and relaxed only where that promised a gain, the best other state lies 1.5 meV per magnetic atom higher. The atoms that count as magnetic here are 4/5 of the Sc."]}}